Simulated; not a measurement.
{"formula": "Ca2TiO4", "space_group": "Pnma", "property": "point defect", "of": {"defect": "N on O's site", "site": ["O", "4c", 0.0479, 0.25, 0.7152]}, "method": {"name": "r²SCAN supercell at one k-point, searched from several starting structures in PBEsol, relaxed in VASP, given its energies by single points in our DFT code, corrected for its size, and set against HSE06's band edges", "program": "VASP 6.6.1 for the supercells' structures, with our DFT code for their energies, our DFT code for the band edges and the permittivity, and pydefect 0.10.1 for the correction", "known_error": "Twenty-four acceptors' levels were 0.26 eV from measured ones on average, and mostly too deep; formation energies were 0.5 eV off for Schottky and Frenkel pairs, nearly all in halides, and a like calculation of neutral oxygen vacancies was 0.8 eV off. All those tests but the oxygen vacancies' had VASP's energies for the supercells, and not our DFT code's. The cells weren't relaxed again in our DFT code, which would usually change the energies only slightly. A capture's relaxation and emission peak are more sensitive to that."}, "notes": ["The remaining notes are on the crystal's structure and ground state.", "In a wide-gap oxide of Ti, V, Nb, Ta, Mo or W, the gap in r²SCAN is typically 0 to 15% below the measured edge of absorption, by our tests."], "caution": "Some of these results are doubtful; see the notes after them.", "values": {"host_band_gap_eV": 5.83, "stable_charges": null, "transition_levels": [{"charges": "+3/+2", "above_valence_band_eV": null, "below_conduction_band_eV": null}, {"charges": "+2/0", "above_valence_band_eV": null, "below_conduction_band_eV": null}, {"charges": "0/-1", "above_valence_band_eV": 2.6, "below_conduction_band_eV": 3.23}], "formation_energy_with_fermi_level_at_valence_band_top_eV": {"+3": null, "+2": -0.35, "+1": null, "0": 2.68, "-1": 5.28}, "formation_energy_with_fermi_level_in_mid_gap_eV": 2.36, "growth_for_these_energies": {"favours_the_defect": "most", "chemical_potentials_from_elements_at_0_K_eV": {"N": -1.03, "O": -3.99}, "in_equilibrium_with": ["N₂ gas at 1000 K and 1 bar", "solid CaO from the Materials Project", "solid TiN from the Materials Project"]}, "unpaired_electrons": {"+3": null, "+2": 1, "0": 1, "-1": 0}, "capture_of_a_carrier": {"charge_before": 0, "captures": "electron", "zero_phonon_line_eV": 3.23, "relaxation_energy_eV": 0.99, "mean_phonon_energy_meV": 68, "huang_rhys_factor": 14.7, "classical_barrier_to_nonradiative_capture_eV": 1.25, "emission_peak_if_radiative_eV": 2.23, "emission_width_at_300_K_eV": 0.66}}, "structure": {"cell": {"a": 11.356, "b": 6.754, "c": 5.39}, "sites": [["Ca", "4a", 0, 0, 0], ["Ca", "4c", 0.2223, 0.25, 0.4929], ["Ti", "4c", 0.4038, 0.25, 0.9351], ["O", "4c", 0.0479, 0.25, 0.7152], ["O", "4c", 0.4071, 0.25, 0.2755], ["O", "8d", 0.1633, 0.5397, 0.2802]], "relaxed_in": "r²SCAN", "starting_structure": "a guess, made by putting other elements into another crystal's structure, and relaxing or resizing it with learned potentials"}, "ground_state": {"method": "r²SCAN", "program": "our DFT code", "energy_above_hull_meV_per_atom": 0, "magnetic_order": "none"}, "notes_on_the_results": {"notes": ["Charges from +3 to −1 were calculated, in a supercell of 112 atoms whose images lie 12.7 Å apart. There, at one mean-value k-point, away from Γ, VASP relaxed 20 defect structures with PBEsol, and then, with r²SCAN, the best at each charge that the defect held. A relaxation stops, often at its first step in the second functional, once it is predicted to gain under 4 meV more in the first or 8 meV in the second, and that gain is counted. One that runs out of steps may have up to 50 meV left. The size correction (after Kumagai and Oba) uses a static permittivity of 8.2 to 8.6 by axis. Of three sites it is on the one that is lowest at a charge of −1, by 0.01 and 0.09 eV in PBEsol. Its other charges were started only there, and on another site its levels may differ.", "Aligned by the mean electrostatic potential, HSE06's valence-band top lies 0.69 eV below r²SCAN's, and its conduction-band bottom 0.40 eV above r²SCAN's, whose gap is 4.74 eV with the supercell's settings. Unless it is said below, a deep level stays put while those edges move, so its depth changes by that edge's shift.", "The formation energies and levels are from single points in our DFT code with r²SCAN, at the same k-point, on the structures that VASP relaxed: the perfect cell's and the defect's at charges of +3, +2, +1, 0 and −1. The elements' energies are our DFT code's too, as the chemical potentials are. The structures, the spins, the orbitals that decide which states count and the relaxation that follows a capture are VASP's. So are r²SCAN's own gap and band edges above, and the energy by which the perfect crystal traps a carrier, which therefore compares only roughly with the energies here.", "At a charge of −1, it has 1 Ti at 1.79 Å and 3 Ca at 2.29 to 2.33 Å, where O had 1 Ti at 1.83 Å and 3 Ca at 2.31 to 2.35 Å. At a charge of 0, with one unpaired electron and 73% of the atoms' spin on one N, it has 1 Ti at 1.91 Å and 3 Ca at 2.37 to 2.41 Å, where O had 1 Ti at 1.83 Å and 3 Ca at 2.31 to 2.35 Å. At a charge of +2, with one unpaired electron and 88% of the atoms' spin on one N and one O, it has 1 O at 1.36 Å, 1 Ti at 2.01 Å and 3 Ca at 2.50 to 2.53 Å, where O had 1 Ti at 1.83 Å and 3 Ca at 2.31 to 2.35 Å, and one O atom has moved 1.4 Å towards the defect's site. At a charge of +3, it has 2 O at 1.46 Å and 1 Ti at 1.96 Å, where O had 1 Ti at 1.83 Å and 3 Ca at 2.31 to 2.35 Å (of which 3 Ca are now 2.69 to 4.02 Å away), and lies 1.7 Å off the site, and one Ti atom has moved 1.6 Å away from the defect's site.", "At a charge of 0 the defect can capture an electron from the conduction-band bottom, which frees 3.23 eV. The atoms then move, by 1.6 amu^½ Å in mass-weighted distance, and give 0.99 eV to phonons, so the emission peaks at 2.23 eV. Of that relaxation, 0.31 eV is the correction for the cell's size, mostly for the ions' polarisation beyond it. The motion and its forces are only those within the cell. By the forces that set off that motion, the phonons' mean energy is 68 meV, and so the Huang–Rhys factor is 15. That makes the band 0.61 eV wide at half its height in the cold, and 0.66 eV at 300 K. The two states' parabolas cross 1.3 eV up, which is the classical barrier to capture without light. Any error in HSE06's gap passes into these energies. Stiff modes rule the phonons' mean energy, so the Huang–Rhys factor is a lower bound. The electron is taken from its band's edge, though by this method it first traps itself in this crystal, by 0.63 eV, which would lower the zero-phonon line by as much. In our tests in GaN, this method's emission peaks were 0.15 to 0.9 eV too low.", "Where this defect's charge is +3 or +2, an atom has left its site, or a carrier lies some way off, so the defect has no clear centre. The size correction's point charge is then put at whichever of several places, among the defect's parts, makes the correction largest. One point charge describes so extended a defect only roughly, so those energies and their levels are less sure.", "N₂ and O₂ are taken as no richer than at 1000 K and 1 bar, and all else is at 0 K. With the Fermi level near enough to the valence-band top, or less than 0.55 eV below the conduction-band bottom, its energy is below zero, so it would form until it had pushed the Fermi level back.", "The size correction reaches 1.7 eV, so the energy at a charge of +3 is less sure. No charge more positive than +3 was calculated, though it may reach one, so a level may be missing, and the formation energy too high. Only the nearest neighbours are listed, so longer bonds may be left out. In such a compound of Ti, HSE06's gap may be too wide as well as too narrow, and the levels' depths err with it. The edges' error also passes into the formation energies of charged states, and of those with a shallow or localised carrier.", "With two or more holes, this defect may have a lower structure than the search found, since the atoms around it can then bond or move in more ways than were tried. So the values that this is likeliest to change aren't given, and the others are for the structures that were found."]}, "run_times": {"this_property": ["Our DFT code, r²SCAN single point (28 atoms, 24 k-points): 15 s on 4 vCPUs (AMD EPYC).", "Our DFT code, HSE06 single point (28 atoms, 18 k-points): 84 s on 16 vCPUs (AMD EPYC).", "Our DFT code, r²SCAN single point with band energies (28 atoms, 64 k-points, bands at 4 k-points): 12 s on 16 vCPUs (AMD EPYC).", "Our DFT code, r²SCAN DFPT Γ-point phonons, permittivity and Born charges with their ground state (28 atoms, 24 k-points, further k-points of its own for the field's response): 58 s on 16 vCPUs (AMD EPYC).", "pydefect, finite-size charge corrections, 24 runs: 2 to 4 s each on 4 vCPUs (AMD EPYC), summing to 64 s.", "Our DFT code, r²SCAN single point, 6 runs (112 atoms, 1 k-point): from 45 s (charged cell) to 4.3 min (spin-polarised, charged cell) on 4 vCPUs (Intel Xeon), summing to 17 min.", "Its runs, timed or not, include those on the perfect crystal, and any on an element, but not those behind its hull of competing phases."]}}